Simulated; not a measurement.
{"formula": "Th7Rh3", "space_group": "P6_3mc", "property": "electric field gradients and quadrupole couplings", "method": {"name": "r²SCAN", "program": "dft", "known_error": "In our tests on 74 crystals, 83 quadrupole couplings of various elements lay typically 10% from the measured ones, and within 25% four times in five, though small ones can be far off."}, "notes": ["The gradients are for atoms at rest. Vzz is the tensor's principal value of largest size. A coupling is the size of eQVzz/h, for the isotope's tabulated quadrupole moment Q (Stone, IAEA, INDC(NDS)-0833, 2021). A site's number counts its element's sites in the structure's order.", "Spin–orbit coupling is left out, which can move the gradients at and beside Th. In our tests it moved some heavy elements' by next to nothing, and Bi's in Bi₂Se₃ by over half.", "We haven't compared a gradient at Th1, Th2 and Th3 with measurement, so the known error doesn't cover it."], "caution": "Some of these results are doubtful; see the notes after them.", "structure": {"cell": {"a": 9.999, "c": 6.303}, "sites": [["Th", "2b", "1/3", "2/3", 0], ["Th", "6c", 0.1276, 0.8724, 0.1743], ["Th", "6c", 0.4573, 0.5427, 0.4707], ["Rh", "6c", 0.1855, 0.8145, 0.726]], "relaxed_in": "r²SCAN", "starting_structure": "a measured one from the Crystallography Open Database"}, "values": {"sites": {"Th1": {"Vzz_1e21_V_per_m2": -5.89, "asymmetry": 0.0, "Vzz_axis": "along c", "isotope": "229Th", "quadrupole_coupling_size_MHz": 443, "highest_NQR_line_MHz": 133}, "Th2": {"Vzz_1e21_V_per_m2": 14.4, "asymmetry": 0.57, "Vzz_axis": "at 80° to its shortest bond (to Rh)", "isotope": "229Th", "quadrupole_coupling_size_MHz": 1083, "highest_NQR_line_MHz": 308}, "Th3": {"Vzz_1e21_V_per_m2": 19.6, "asymmetry": 0.32, "Vzz_axis": "at 67° to its shortest bond (to Rh)", "isotope": "229Th", "quadrupole_coupling_size_MHz": 1473, "highest_NQR_line_MHz": 433}, "Rh": {"Vzz_1e21_V_per_m2": 10.9, "asymmetry": 0.71}}}, "ground_state": {"method": "r²SCAN", "program": "dft", "energy_above_hull_meV_per_atom": 0, "magnetic_order": "none"}, "notes_on_the_results": {"notes": ["At Rh, a coarser mesh of k-points may change the gradient by up to a quarter, or by 0.04 × 10²¹ V/m² where it is small."]}, "run_times": {"this_property": ["r²SCAN single point with electric field gradients, 2 runs (20 atoms): 25 s (200 k-points) and 35 s (490 k-points) on 16 vCPUs (AMD EPYC)."]}}